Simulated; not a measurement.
{"formula": "BiMnPaO6", "space_group": "P312", "property": "effective masses", "method": {"name": "r²SCAN+U without spin–orbit coupling or phonons, as the bare bands' conductivity masses, averaged over each edge's carriers at 300 K", "program": "The DFT code and BoltzTraP2 26.3.1", "known_error": "We have no test on magnets or on bands as narrow as its electrons', whose masses depend strongly on the functional and the U, and whose real carriers often hop as small polarons."}, "notes": ["A carrier's mass is the harmonic mean over directions.", "The distance to the next band is the least at one k-point, among the states within 0.1 eV of the edge.", "The masses are averaged over magnetic domains.", "The moments are held in their order, which a real crystal may have lost at 300 K. Another order, even of nearly the same energy, can halve or double a heavy mass.", "These masses can depend strongly on the U, and with the same U two codes differed by a quarter in one of our tests. Real carriers in such a crystal may hop as small polarons, which are left out.", "In reality an actinide's 5f bands are much changed by spin–orbit coupling and by correlation, which are left out, so the figures for any edge that is made of them are only a rough guide.", "The remaining notes are on the crystal's structure and ground state.", "Few compounds of Pa have been made, so a missing competing phase is likelier than usual.", "In our tests on oxides, the gap in r²SCAN with a U missed measured ones by 0.5 eV on average, and was about as often too wide as too narrow.", "r²SCAN+U can choose the wrong magnetic order, or give one to a crystal that really has none."], "caution": "Some of these results are doubtful; see the notes after them.", "values": {"electron_mass_mₑ": 5.3, "electron_masses_by_direction_mₑ": {"in the ab plane": 6.9, "along c": 3.6}, "electron_density_of_states_mass_mₑ": 8.4, "effective_density_of_conduction_states_at_300_K_per_cm3": 6.1e+20, "distance_to_the_next_conduction_band_of_its_spin_eV": 0.0, "hole_mass_mₑ": 1.5, "hole_masses_by_direction_mₑ": {"in the ab plane": 1.8, "along c": 1.1}, "hole_density_of_states_mass_mₑ": 1.4, "effective_density_of_valence_states_at_300_K_per_cm3": 4.2e+19, "distance_to_the_next_valence_band_of_its_spin_eV": 0.46}, "structure": {"cell": {"a": 5.382, "c": 4.759}, "sites": [["Bi", "1a", 0, 0, 0], ["Mn", "1c", "1/3", "2/3", 0], ["Pa", "1f", "2/3", "1/3", 0.5], ["O", "6l", 0.0258, 0.3891, 0.2346]], "relaxed_in": "r²SCAN+U (U = 1.7 eV on Mn)", "starting_structure": "a calculated one from the Alexandria database"}, "ground_state": {"method": "r²SCAN+U", "program": "dft", "energy_above_hull_meV_per_atom": 195, "magnetic_order": "antiferromagnetic"}, "notes_on_the_results": {"notes": ["The gap of these bands, 0.89 eV, is well under HSE06's, 1.70, but HSE06 can overstate the gaps of such compounds, so either may be the nearer.", "The magnetic cell is twice as large as the crystal's primitive cell. That folds the bands, so the next band can be the same one, brought from another wavevector."]}, "run_times": {"this_property": ["r²SCAN+U single point with band energies, 6 runs (18 atoms, 192 k-points, spin-polarised): from 43 s (bands at 1 k-point) to 2.9 min (bands at 288 k-points) on 16 vCPUs, summing to 9.3 min.", "BoltzTraP2, band interpolation and Boltzmann transport (18 atoms, 8 bands, 396 irreducible k-points): 6 s on 4 vCPUs (AMD EPYC).", "Together these used 2.5 vCPU-hours."]}}